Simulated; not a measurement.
{"formula": "Ba2MnPt3Sb4", "space_group": "P-4m2", "property": "band gap", "method": {"name": "HSE06, without phonons or spin–orbit coupling", "program": "dft", "known_error": "In our tests HSE06 closed several narrow gaps, of up to 0.3 eV, and an optical one of 0.75 eV. A zero can also be false where the real crystal has a lower symmetry."}, "notes": ["The run keeps the crystal's symmetry, so it could miss a gap that needs orbitals or charges to order.", "The remaining notes are on the crystal's structure and ground state.", "r²SCAN+rVV10 can give a metal moments that are too large, or that the real one lacks, and can choose the wrong order."], "caution": "The crystal's structure or ground state is in some doubt; see the notes after the results.", "structure": {"cell": {"a": 4.719, "c": 10.907}, "sites": [["Ba", "2g", 0, 0.5, 0.2503], ["Mn", "1a", 0, 0, 0], ["Pt", "1b", 0.5, 0.5, 0], ["Pt", "2g", 0, 0.5, 0.6184], ["Sb", "1c", 0.5, 0.5, 0.5], ["Sb", "1d", 0, 0, 0.5], ["Sb", "2g", 0, 0.5, 0.8683]], "relaxed_in": "r²SCAN+rVV10", "starting_structure": "a calculated one from the Alexandria database"}, "values": {"band_gap_eV": 0.0}, "ground_state": {"method": "r²SCAN+rVV10", "program": "dft", "energy_above_hull_meV_per_atom": 45, "band_gap_eV": 0.0, "band_gap_with_spin_orbit_eV": 0.0, "magnetic_order": "ferromagnetic", "kind_of_order_is_decided_in_this_method": false}, "notes_on_the_results": {"notes": ["Neither spin has a gap at the Fermi level in HSE06.", "The remaining notes are on the crystal's structure and ground state.", "The magnetic order is undecided, since the lowest states are too close to rank with confidence."]}, "run_times": {"this_property": ["HSE06 single point with band energies (10 atoms, 64 k-points, bands at 5 k-points, spin-polarised): 59 s on 16 vCPUs (AMD EPYC).", "HSE06 single point (10 atoms, 64 k-points, spin-polarised): 54 s on 16 vCPUs (AMD EPYC).", "Together these used 30 vCPU-minutes."]}}